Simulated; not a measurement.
{"formula": "Cr5MnRh6", "space_group": "Cmmm", "property": "magnetic ground state among collinear orders", "method": {"name": "r²SCAN", "program": "dft", "known_error": "On metals of V to Ni other than oxides and halides in our tests, it told rightly whether a magnet has a net moment or is an antiferromagnet in 82 of 96, made strong magnets' net moments 14% too large on average, and gave moments to 13 of 22 that have no magnetic order. Its competing phases and elements may have used any of our builds. Put on one zero, their energies agreed within 0.13 meV per atom in nine of ten, but about one magnetic run in fifty ended in another state."}, "notes": ["The moments are spins alone, and a site's is that within a sphere whose radius is about 0.4 of its atom's shortest bond.", "A label such as Cr1 counts that element's sites, in the structure's order.", "Plain r²SCAN's moments in the antiferromagnetic metals that we tested were about right where the measured ones are large, but 1 to 2 μB too high where those are about 2 μB or less. Plain r²SCAN also gives moments, small or large, to many metals that have no magnetic order.", "r²SCAN's large moments on Cr made several metals' volumes over 5% too large in our tests."], "caution": "Some of these results are doubtful; see the notes after them.", "structure": {"cell": {"a": 3.858, "b": 11.594, "c": 7.306}, "sites": [["Cr", "2a", 0, 0, 0], ["Cr", "4i", 0, 0.3323, 0], ["Cr", "4j", 0, 0.333, 0.5], ["Mn", "2d", 0, 0, 0.5], ["Rh", "4l", 0, 0.5, 0.2488], ["Rh", "8n", 0, 0.1664, 0.2496]], "relaxed_in": "r²SCAN", "starting_structure": "a calculated one from the Alexandria database"}, "values": {"magnetic_order": "antiferromagnetic", "kind_of_order_is_decided_in_this_method": true, "net_moment_μB_per_formula_unit": 0.0, "site_moments_μB": {"Cr1": [2.88, -2.88], "Cr2": [2.9, -2.9], "Cr3": [2.94, -2.94], "Mn": [3.7, -3.7], "Rh1": [0.07, -0.07], "Rh2": [0.04, -0.04]}, "list_of_orders": [{"order": "the ground state's order (spins opposed in all of the Cr2–Cr2 pairs at 2.71 Å, all of the Cr3–Mn pairs at 2.73 Å, all of the Cr1–Cr2 pairs at 2.74 Å and none of the Cr1–Mn pairs at 3.65 Å)", "energy_meV_per_magnetic_atom": -356}, {"order": "spins opposed in all of the Cr2–Cr2 pairs at 2.71 Å, all of the Cr3–Mn pairs at 2.73 Å, all of the Cr1–Cr2 pairs at 2.74 Å and all of the Cr1–Mn pairs at 3.65 Å", "energy_meV_per_magnetic_atom": -213}, {"order": "spins opposed in none of the Cr2–Cr2 pairs at 2.71 Å, all of the Cr3–Mn pairs at 2.73 Å, all of the Cr1–Cr2 pairs at 2.74 Å and all of the Cr1–Mn pairs at 3.65 Å", "energy_meV_per_magnetic_atom": -161}, {"order": "Cr opposed to Mn (spins opposed in none of the Cr2–Cr2 pairs at 2.71 Å, all of the Cr3–Mn pairs at 2.73 Å, none of the Cr1–Cr2 pairs at 2.74 Å and all of the Cr1–Mn pairs at 3.65 Å)", "energy_meV_per_magnetic_atom": -148}, {"order": "parallel spins", "energy_meV_per_magnetic_atom": 0}]}, "ground_state": {"method": "r²SCAN", "program": "dft", "energy_above_hull_meV_per_atom": 0}, "notes_on_the_results": {"notes": ["By their coarse meshes of k-points, the list's energies can be several meV off.", "Spins are opposed in all of the Cr2–Cr2 pairs at 2.71 Å and in all of the Cr3–Cr3 pairs at 2.72 Å. The spins form alternating (100) layers, 1.9 Å apart.", "This is the lowest state found from 45 collinear starts. The list's distances and energies, per Cr or Mn atom, are from rougher runs with fewer k-points, on one structure close to the final one. With the two compared states relaxed and with the full k-points, this state lies 189 meV per Cr or Mn atom below parallel spins. The list leaves out further states, from −137 up."]}}